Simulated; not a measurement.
{"formula": "Hg3USe2Cl6", "space_group": "C2/m", "property": "band gap", "method": {"name": "HSE06, without phonons or spin–orbit coupling", "program": "dft", "known_error": "We have no test on such magnets, and in our tests on four magnetic dioxides of actinides HSE06 missed the measured gap by 0.3 eV on average."}, "notes": ["The least direct gap is taken within one spin.", "Spin–orbit coupling, which is left out, splits a partly filled f shell, and may change this gap markedly.", "Coordinates of k are in the reciprocal axes of the conventional cell.", "The remaining notes are on the crystal's structure and ground state.", "A partly filled 5f shell has several states in r²SCAN, and a calculation can end in one that is up to 0.1 eV per atom above the lowest, with another gap and another ranking of the magnetic orders.", "The ground state's moments on uranium are the spins alone, without the orbital moments that spin–orbit coupling brings. The real moments on uranium, and their order, may be quite different, or they may vanish.", "r²SCAN puts the filled 5f levels of uranium too high and the empty ones too low, so the real gap may be much wider than r²SCAN's, as it was by 1.5 to 2 eV in our tests of three dioxides.", "r²SCAN+rVV10 can choose the wrong magnetic order, or give one to a crystal that really has none."], "caution": "The crystal's structure or ground state is in some doubt; see the notes after the results.", "structure": {"cell": {"a": 15.376, "b": 7.556, "c": 6.51, "beta": 114.54}, "sites": [["Hg", "2a", 0, 0, 0], ["Hg", "4e", 0.25, 0.25, 0], ["U", "2d", 0, 0.5, 0.5], ["Se", "4i", 0.1805, 0, 0.1453], ["Cl", "4i", 0.4047, 0, 0.0506], ["Cl", "8j", 0.1131, 0.2492, 0.4827]], "relaxed_in": "r²SCAN+rVV10", "starting_structure": "a calculated one from the Alexandria database"}, "values": {"band_gap_eV": 2.35, "gap_type": "indirect", "valence_top_at": "zone-boundary point k = (0, 0, 0.5)", "conduction_bottom_at": "Γ", "least_direct_gap_eV": 2.47, "least_direct_gap_at": "Γ", "band_gap_with_spin_orbit_eV": null}, "ground_state": {"method": "r²SCAN+rVV10", "program": "dft", "energy_above_hull_meV_per_atom": 56, "band_gap_eV": 0.82, "band_gap_with_spin_orbit_eV": 0.7, "magnetic_order": "ferromagnetic", "kind_of_order_is_decided_in_this_method": false}, "notes_on_the_results": {"notes": ["Both edges belong to the majority spin.", "HSE06 with spin–orbit coupling isn't set up here for magnets. The change that the coupling makes in r²SCAN+rVV10 would leave a gap of 2.23 eV, but what it does to this partly filled shell there needn't hold in HSE06.", "The remaining notes are on the crystal's structure and ground state.", "The magnetic order is undecided, since the lowest states are too close to rank with confidence."]}, "run_times": {"this_property": ["HSE06 single point with band energies, 2 runs (12 atoms, 30 k-points, bands at 4 k-points, spin-polarised): 17 to 22 min each on 16 vCPUs.", "PBEsol+U single point, with its SCF unconverged (12 atoms, 8 k-points, spin-polarised): 1.7 min on 4 vCPUs (Intel Xeon).", "PBEsol+U single point, 2 runs (12 atoms, 8 k-points, spin-polarised): 17 s to 4.4 min each on 4 vCPUs (Intel Xeon).", "PBEsol+U search for the lowest filling of the orbitals (12 atoms, 8 k-points, spin-polarised, light settings): 3.7 min on 4 vCPUs (Intel Xeon).", "Together these used 11 vCPU-hours."]}}